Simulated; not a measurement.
{"formula": "Mg2Ga5Al", "space_group": "Pbam", "property": "optical response and colour of a metal", "method": {"name": "r²SCAN", "program": "dft", "known_error": "In our tests on 21 metals, its reflectance near 633 nm missed the measured one by 4 percentage points in the median, but by 19 to 28 in copper, TiN and AuAl₂, and in an earlier test by 38 in VN."}, "notes": ["The spectrum is that of independent particles, without local fields or spin–orbit coupling. The free electrons' damping isn't calculated, but taken as 0.1 eV. The transitions between bands are smeared by 0.1 eV, and their lifetimes, which would smooth peaks and dips, are left out.", "A reflectance is a flat surface's at normal incidence, and the colour is that of its mirror reflection in daylight. They and ε are means over polarisations. The film is free-standing and has that mean ε, and the sunlight is AM1.5G. The sphere is far smaller than the wavelength, and a value for a range is a mean over photon energy.", "The lowest plasmon is taken as the first energy at which ε₁ rises through zero with an ε₂ under 2, or under 5 if that zero is sharp. The strongest peak of energy loss can lie far higher. Over 8 eV ε₁ often grazes zero, so the plasmon can be many eV wide, and another zero could have counted. Its energy hasn't been tested against measurement."], "values": {"unscreened_plasma_energy_of_free_electrons_eV": 8.41, "least_unscreened_plasma_energy_over_polarisations_eV": 8.04, "polarisation_of_plasmon_and_onset": "none, as they are those of the mean ε", "lowest_plasmon_eV": 13.84, "interband_onset_eV": null, "reflectance_percent": {"450 nm": 86, "550 nm": 87, "633 nm": 89, "650 nm": 89}, "permittivity_at_633_nm": {"ε1": -46, "ε2": 21}, "interband_ε2": {"0.5 eV": 187, "0.75 eV": 92, "1 eV": 75, "1.25 eV": 80, "1.5 eV": 42, "2 eV": 19, "3 eV": 8.1, "5 eV": 1.8}, "plasmonic_quality_−ε1/ε2_at_633_nm": 2.2, "colour_CIELAB": {"L*": 95, "a*": 1, "b*": 1, "C*": 1}, "sunlight_absorbed_by_an_opaque_piece_percent": 12, "daylight_through_a_10_nm_film_percent": 11, "width_of_hyperbolic_range_eV": 0.0, "absorption_of_a_small_sphere_in_water_um2_per_um3": {"400 to 700 nm": 4.0, "700 to 1350 nm": 0.93}, "mean_interband_ε2_from_800_to_2500_nm": 85}, "structure": {"cell": {"a": 5.783, "b": 11.65, "c": 4.19}, "sites": [["Mg", "4g", 0.2311, 0.1314, 0], ["Ga", "2b", 0, 0, 0.5], ["Ga", "4g", 0.232, 0.3826, 0], ["Ga", "4h", -0.0062, 0.2559, 0.5], ["Al", "2d", 0, 0.5, 0.5]], "relaxed_in": "r²SCAN", "starting_structure": "a calculated one from the Alexandria database"}, "ground_state": {"method": "r²SCAN", "program": "dft", "energy_above_hull_meV_per_atom": 84, "magnetic_order": "none"}, "notes_on_the_results": {"notes": ["The free electrons' plasma energy is 8.41 eV (8.6 along a, 8.0 along b and 8.5 along c). With the transitions between bands, the lowest plasmon lies at 13.84 eV, where the mean ε₁ rises through zero and ε₂, with the free electrons' part, is 0.06.", "The mean ε₂ of the transitions between bands is already over 1 at 0.3 eV, the lowest energy that is looked at, so no onset is given. A clear window, in which it stays under 1 just above the plasmon, is looked for only where the plasmon lies under 5 eV.", "The absorption of a small sphere of it in water has no strong, clear peak between 0.5 and 5 eV, but rises to 40 μm² per μm³ by 5 eV. The sphere's plasmon needs ε₁ near −3.5 and a small ε₂."]}, "run_times": {"this_property": ["r²SCAN single point with independent-particle optics (16 atoms, 216 k-points, 175 bands, k·p interpolation between the k-points): 4.2 min on 4 vCPUs (AMD EPYC)."]}}